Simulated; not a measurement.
{"material": "amorphous La₀.₈Ga₀.₂O₁.₅ on GaN", "family": "amorphous insulators on GaN and silicon carbide", "design": {"channel": "GaN", "host": "La", "guest": "Ga", "share": 0.2, "nitrogen": 0}, "what": "one cell of amorphous La₀.₈Ga₀.₂O₁.₅", "formula": "Ga8La32O60", "method": "Quenched from the melt with the learned potential PET-MAD, which also gave the vibrations, and relaxed with its cell in r²SCAN (our DFT code). The gap with vibrations is from one snapshot, so its difference from the gap at rest is noisy. A gap is at Γ. It passes over one filled level for every 20 anions, and up to as many empty ones that are spread over fewer than ten atoms. The optical permittivity is from r²SCAN in VASP.", "check_against_measurements": {"summary": "Barriers for holes were compared with 18 photoemission values from three groups, mostly of simple oxides on GaN. A change of insulator within one group's values was 0.63 eV off, against 1.03 eV for predicting no change, but among the metal oxides alone it was hardly better than predicting no change. Barriers for electrons failed the same check (1.6 eV off, no better than no change), and oxynitrides, the interface's own dipole and the other properties are unchecked.", "properties": {"barrier for holes": {"bar": "missed, with an error in a change of 0.63 eV, where 0.5 was allowed and predicting no change gives 1.03", "least_change_taken_as_resolved": "0.65 eV"}}, "failed": {"barrier for electrons": "an error in a change of 1.63 eV, against a bar of 0.50 and 1.60 for predicting no change"}}, "known_limit": "Against 12 measured cases on GaN and SiC, ten of this method's conduction edges were within about 0.8 eV, as often high as low. MgO's was about 3 eV too low, and that of an oxide of Al and Ti 1.5 eV too high. So a change in the barrier for electrons between insulators was no better than predicting none.", "caveats": ["By our own rule, a cell is partly crystallised if its cations' strongest Bragg peak is over half a perfect crystal's. Glassy ones have 0.15 to 0.4 of it, and some lie between.", "The hybrid's gaps of these glasses can miss those of real films by about 2 eV either way. Silica's is 9.9 eV against a measured 8.9 (Afanas'ev and Stesmans, 2000), and MgO's barriers on GaN are 2.3 eV for holes and 0.1 for electrons, against a measured 1.2 and 2.8 (Supardan and colleagues, 2019)."], "quench_ps": 14.4, "partly_crystallised": false, "density_g_cm3": 5.825, "optical_permittivity_zz": 3.953, "gap_ev": {"r2scan": 3.72, "hse06": 4.68, "dielectric_dependent_pbe0": 5.444, "dielectric_dependent_pbe0_with_vibrations": 5.213}, "cations": {"Ga": {"anions_around": 4.0, "median_bond_angstrom": 1.859}, "La": {"anions_around": 6.219, "median_bond_angstrom": 2.472}}, "largest_force_left_ev_angstrom": 0.058, "structure_from_learned_potential": {"lattice_angstrom": [[11.902, 0.0, 0.0], [0.0, 11.902, 0.0], [0.0, 0.0, 11.902]], "sites_fractional": [["O", 0.8638, 0.9741, 0.1167], ["La", 0.5219, 0.0161, 0.4197], ["La", 0.3358, 0.7601, 0.3259], ["O", 0.8066, 0.1931, 0.258], ["Ga", 0.1078, 0.6681, 0.1479], ["O", 0.1581, 0.0454, 0.5157], ["La", 0.7914, 0.0859, 0.9672], ["Ga", 0.9823, 0.5386, 0.668], ["O", 0.3885, 0.7896, 0.775], ["La", 0.2468, 0.4098, 0.7121], ["La", 0.9267, 0.634, 0.3453], ["O", 0.8742, 0.1326, 0.7994], ["O", 0.2597, 0.0549, 0.1234], ["O", 0.433, 0.4568, 0.6033], ["O", 0.037, 0.4056, 0.7293], ["La", 0.6861, 0.3007, 0.1382], ["O", 0.3426, 0.4868, 0.878], ["O", 0.8373, 0.3173, 0.9648], ["La", 0.0752, 0.9483, 0.1262], ["O", 0.5473, 0.6791, 0.9401], ["O", 0.4877, 0.8798, 0.0356], ["La", 0.636, 0.7471, 0.5104], ["O", 0.6101, 0.0278, 0.2463], ["O", 0.3818, 0.4279, 0.3371], ["O", 0.1708, 0.7926, 0.2093], ["O", 0.6662, 0.4863, 0.0786], ["O", 0.0441, 0.5675, 0.5234], ["O", 0.7476, 0.6199, 0.3914], ["O", 0.2083, 0.3205, 0.5419], ["La", 0.4847, 0.2491, 0.5846], ["La", 0.9028, 0.4966, 0.054], ["La", 0.9874, 0.2512, 0.2085], ["O", 0.8556, 0.4237, 0.2217], ["O", 0.0198, 0.8516, 0.9472], ["O", 0.1662, 0.6232, 0.0127], ["O", 0.1137, 0.5457, 0.2425], ["La", 0.3143, 0.8908, 0.607], ["O", 0.7438, 0.902, 0.8926], ["La", 0.0131, 0.9168, 0.4864], ["La", 0.785, 0.3079, 0.4196], ["O", 0.912, 0.8251, 0.3493], ["O", 0.6208, 0.2423, 0.7396], ["O", 0.9483, 0.6759, 0.1437], ["La", 0.0394, 0.2169, 0.5699], ["Ga", 0.4661, 0.3068, 0.29], ["O", 0.6285, 0.1644, 0.0083], ["La", 0.8227, 0.7316, 0.7584], ["La", 0.5395, 0.8862, 0.8496], ["Ga", 0.6521, 0.5635, 0.9477], ["O", 0.6636, 0.733, 0.1545], ["La", 0.2367, 0.1015, 0.3432], ["La", 0.7638, 0.0781, 0.6207], ["O", 0.2541, 0.2629, 0.9516], ["La", 0.2535, 0.4518, 0.0516], ["O", 0.0173, 0.6673, 0.7509], ["O", 0.8966, 0.081, 0.4842], ["La", 0.8167, 0.797, 0.0552], ["La", 0.4674, 0.0563, 0.1121], ["O", 0.6928, 0.9317, 0.4807], ["O", 0.8279, 0.5442, 0.6751], ["O", 0.2727, 0.5883, 0.444], ["O", 0.6061, 0.4648, 0.837], ["La", 0.771, 0.3646, 0.76], ["La", 0.1756, 0.418, 0.3736], ["O", 0.0018, 0.3109, 0.3951], ["O", 0.0493, 0.0629, 0.2793], ["Ga", 0.2024, 0.1873, 0.0749], ["O", 0.1948, 0.2752, 0.2087], ["La", 0.7977, 0.0014, 0.3086], ["Ga", 0.1772, 0.6465, 0.5515], ["La", 0.2937, 0.098, 0.7947], ["Ga", 0.4107, 0.5165, 0.4638], ["La", 0.0082, 0.9788, 0.8002], ["La", 0.5007, 0.2811, 0.8957], ["O", 0.7946, 0.6282, 0.93], ["O", 0.0676, 0.3942, 0.0339], ["O", 0.1757, 0.7914, 0.5008], ["O", 0.1108, 0.158, 0.7549], ["La", 0.4614, 0.6045, 0.7613], ["O", 0.448, 0.0716, 0.9032], ["O", 0.9031, 0.8986, 0.66], ["La", 0.1752, 0.73, 0.847], ["O", 0.4186, 0.1931, 0.3832], ["O", 0.436, 0.6637, 0.1832], ["O", 0.4586, 0.8326, 0.4893], ["O", 0.052, 0.1375, 0.0335], ["Ga", 0.5234, 0.741, 0.0848], ["O", 0.6133, 0.3636, 0.3168], ["O", 0.8419, 0.2777, 0.6025], ["O", 0.6492, 0.1755, 0.4945], ["O", 0.3779, 0.267, 0.7468], ["La", 0.6107, 0.5671, 0.2615], ["O", 0.1878, 0.9173, 0.7646], ["O", 0.2461, 0.6145, 0.686], ["La", 0.0248, 0.2729, 0.8863], ["O", 0.4709, 0.2787, 0.137], ["O", 0.6289, 0.7366, 0.7069], ["O", 0.509, 0.6233, 0.4201], ["O", 0.4162, 0.0583, 0.623], ["O", 0.3579, 0.9552, 0.3163]]}, "structure_after_r2scan": {"lattice_angstrom": [[11.865, -0.172, 0.136], [-0.172, 11.792, 0.319], [0.136, 0.319, 12.161]], "sites_fractional": [["O", 0.8679, 0.9694, 0.1097], ["La", 0.5409, 0.032, 0.39], ["La", 0.3472, 0.7651, 0.325], ["O", 0.8098, 0.2013, 0.2765], ["Ga", 0.1276, 0.672, 0.1365], ["O", 0.1674, 0.0471, 0.5048], ["La", 0.7475, 0.0627, 0.9807], ["Ga", 0.9754, 0.5473, 0.6638], ["O", 0.371, 0.7847, 0.7644], ["La", 0.2317, 0.4034, 0.7129], ["La", 0.9204, 0.6373, 0.3429], ["O", 0.8529, 0.142, 0.8287], ["O", 0.2555, 0.0531, 0.1327], ["O", 0.4313, 0.4563, 0.6069], ["O", 0.0173, 0.4141, 0.739], ["La", 0.6615, 0.2632, 0.1549], ["O", 0.3508, 0.4794, 0.8692], ["O", 0.8387, 0.2808, 0.0377], ["La", 0.0817, 0.9465, 0.1251], ["O", 0.5496, 0.6832, 0.9411], ["O", 0.5932, 0.9064, 0.0177], ["La", 0.6268, 0.7529, 0.502], ["O", 0.6365, 0.0477, 0.2205], ["O", 0.3832, 0.4232, 0.3489], ["O", 0.1835, 0.7944, 0.2049], ["O", 0.6451, 0.46, 0.0745], ["O", 0.0368, 0.5785, 0.5188], ["O", 0.7401, 0.6414, 0.389], ["O", 0.196, 0.3348, 0.544], ["La", 0.4781, 0.2356, 0.6032], ["La", 0.8764, 0.4882, 0.0727], ["La", 0.9868, 0.244, 0.1982], ["O", 0.8318, 0.4682, 0.2542], ["O", 0.0374, 0.8592, 0.9503], ["O", 0.1831, 0.6422, 0.9987], ["O", 0.1645, 0.5408, 0.2136], ["La", 0.3139, 0.9125, 0.5986], ["O", 0.7965, 0.8924, 0.8751], ["La", 0.0201, 0.9054, 0.5034], ["La", 0.7908, 0.3191, 0.416], ["O", 0.9313, 0.8307, 0.355], ["O", 0.6087, 0.2602, 0.7403], ["O", 0.969, 0.6659, 0.1431], ["La", 0.0411, 0.2133, 0.5642], ["Ga", 0.4609, 0.2968, 0.3217], ["O", 0.5848, 0.1719, 0.9974], ["La", 0.8051, 0.7271, 0.7517], ["La", 0.5137, 0.8923, 0.8306], ["Ga", 0.6466, 0.5609, 0.9529], ["O", 0.7005, 0.6978, 0.1311], ["La", 0.2436, 0.1029, 0.3293], ["La", 0.7635, 0.067, 0.6063], ["O", 0.2889, 0.2646, 0.9679], ["La", 0.2379, 0.4578, 0.0452], ["O", 0.0034, 0.6799, 0.7364], ["O", 0.9084, 0.0735, 0.4861], ["La", 0.8495, 0.7894, 0.0349], ["La", 0.4575, 0.0324, 0.1066], ["O", 0.6993, 0.9369, 0.4613], ["O", 0.8187, 0.5429, 0.6587], ["O", 0.2711, 0.5867, 0.4422], ["O", 0.6078, 0.478, 0.833], ["La", 0.7677, 0.3647, 0.7436], ["La", 0.176, 0.4213, 0.3657], ["O", 0.0026, 0.3151, 0.3859], ["O", 0.0424, 0.0668, 0.2685], ["Ga", 0.213, 0.1914, 0.0806], ["O", 0.1946, 0.2801, 0.2044], ["La", 0.824, 0.9975, 0.3032], ["Ga", 0.1781, 0.6455, 0.5466], ["La", 0.2728, 0.0916, 0.8223], ["Ga", 0.4069, 0.5146, 0.4683], ["La", 0.9822, 0.9796, 0.8055], ["La", 0.486, 0.3145, 0.8906], ["O", 0.7978, 0.6121, 0.9276], ["O", 0.0527, 0.4012, 0.029], ["O", 0.1894, 0.7948, 0.4983], ["O", 0.0981, 0.1705, 0.7609], ["La", 0.4569, 0.6048, 0.7545], ["O", 0.3884, 0.9876, 0.9306], ["O", 0.8914, 0.8997, 0.6572], ["La", 0.1691, 0.7387, 0.829], ["O", 0.4062, 0.1839, 0.425], ["O", 0.472, 0.7209, 0.1872], ["O", 0.4595, 0.8522, 0.4787], ["O", 0.0726, 0.1423, 0.027], ["Ga", 0.569, 0.7589, 0.0735], ["O", 0.6088, 0.3567, 0.3249], ["O", 0.8432, 0.269, 0.5993], ["O", 0.6421, 0.1709, 0.5013], ["O", 0.3608, 0.2594, 0.7537], ["La", 0.6185, 0.563, 0.2628], ["O", 0.1675, 0.9261, 0.7423], ["O", 0.2341, 0.6053, 0.682], ["La", 0.9964, 0.2687, 0.8949], ["O", 0.4564, 0.2226, 0.1944], ["O", 0.6167, 0.7472, 0.6957], ["O", 0.5032, 0.627, 0.4124], ["O", 0.4304, 0.0387, 0.6886], ["O", 0.3769, 0.9672, 0.2973]]}, "run_times": ["r²SCAN and HSE06 on the channel's crystal in our DFT code (4 atoms): 11 s on 16 vCPUs (Intel Xeon).", "melt, quench and vibrations of the glass with PET-MAD, 6 runs (100 atoms): 1,781 to 2,441 s each on 4 vCPUs (AMD EPYC).", "r²SCAN relaxation of the glass in our DFT code, 6 runs (100 atoms): 227 to 1,000 s each on 16 vCPUs (AMD EPYC, Intel Xeon).", "levels of the glass in our DFT code, once with HSE06 and twice with dielectric-dependent PBE0, 6 runs (100 atoms): 299 to 609 s each on 16 vCPUs (AMD EPYC).", "melt and quench of the insulator on the channel with PET-MAD, 10 runs (277 atoms): 697 to 1,964 s each on 16 vCPUs (AMD EPYC, Intel Xeon).", "r²SCAN relaxation of the stack in our DFT code, 10 runs (367 atoms): 498 to 1,715 s each on 16 vCPUs (AMD EPYC, Intel Xeon)."]}